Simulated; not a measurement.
{"formula": "RuPS", "space_group": "P2_1/c", "property": "point defect", "of": {"defect": "O on S's site"}, "method": {"name": "HSE06 supercell at one k-point, with the atoms held where r²SCAN left them after a search in PBEsol, and corrected for its size", "program": "VASP 6.6.1, with our DFT code for the band gap and the permittivities, and pydefect 0.10.1 for the correction"}, "notes": ["Charges from +2 to −2 were calculated, in a supercell of 72 atoms whose images lie 11.0 Å apart. There, at one mean-value k-point, away from Γ, VASP relaxed 17 defect structures with PBEsol, and then, with r²SCAN, the best at each charge that the defect held. A relaxation stops, often at its first step in the second functional, once it is predicted to gain under 4 meV more in the first or 8 meV in the second, and that gain is counted. One that runs out of steps may have up to 50 meV left. The size correction (after Kumagai and Oba) uses a static permittivity of 22 to 25 by axis.", "An electron that might trap itself beside it wasn't sought. Only the nearest neighbours are listed, so longer bonds may be left out."], "caution": "Some of these results are doubtful; see the notes after them.", "values": {"host_band_gap_eV": 1.24, "stable_charges": [2, 0, -1, -2], "further_charges_may_be_stable": true, "transition_levels": [{"charges": "+2/0", "above_valence_band_eV": 0.17, "below_conduction_band_eV": 1.07}, {"charges": "0/-1", "above_valence_band_eV": 0.72, "below_conduction_band_eV": 0.51}, {"charges": "-1/-2", "above_valence_band_eV": 1.09, "below_conduction_band_eV": 0.15}]}, "structure": {"cell": {"a": 5.747, "b": 5.772, "c": 5.812, "beta": 110.7}, "sites": [["Ru", "4e", 0.226, 0.0023, 0.2073], ["P", "4e", 0.3489, 0.1216, 0.6278], ["S", "4e", 0.1646, 0.6211, 0.309]], "relaxed_in": "r²SCAN", "starting_structure": "a calculated one from the Materials Project"}, "ground_state": {"method": "r²SCAN", "program": "our DFT code", "energy_above_hull_meV_per_atom": 92, "magnetic_order": "none"}, "notes_on_the_results": {"notes": ["VASP then ran HSE06 on five of the defect's structures and on the perfect cell, with the atoms held. Those are the states that were stable in r²SCAN or might become so, and the hybrid hasn't tested any other charge. The valence-band top is the perfect cell's highest level, moved by r²SCAN's step from its k-point to the true top, and the gap of 1.2 eV is HSE06's by our DFT code.", "As the Fermi level rises through the gap, the defect's charge goes from +2 to 0, then −1, then −2. (+2/0) lies 0.17 eV above the valence-band top and 1.07 eV below the conduction-band bottom. It takes more than one electron at once, but there the charge +1 lies 0.04 eV higher, so near that a negative U isn't shown. (0/−1) lies 0.72 eV above the valence-band top and 0.51 eV below the conduction-band bottom. (−1/−2) lies 1.09 eV above the valence-band top and 0.15 eV below the conduction-band bottom.", "Counting from the valence-band top, the study from r²SCAN's energies, in the same gap, has (+2/0) at 0.33 eV; (0/−1) at 0.92 eV; (−1/−2) at 1.23 eV. Not all of that study's levels are settled.", "At a charge of 0, it has 1 P at 1.77 Å and 3 Ru at 2.26 to 2.52 Å, where S had 1 P at 2.23 Å and 3 Ru at 2.33 Å. At a charge of −1, with one unpaired electron and 70% of the atoms' spin on two Ru, it has 1 P at 1.69 Å and 3 Ru at 2.42 to 2.46 Å, where S had 1 P at 2.23 Å and 3 Ru at 2.33 Å, and lies 0.3 Å off the site. At a charge of −2, it has 1 P at 1.64 Å and 1 Ru at 2.39 Å, where S had 1 P at 2.23 Å and 3 Ru at 2.33 Å (of which 2 Ru are now 2.59 Å away), and lies 0.3 Å off the site. At a charge of +2, it has 1 P at 1.68 Å and 2 Ru at 2.26 Å, where S had 1 P at 2.23 Å and 3 Ru at 2.33 Å (of which 1 Ru is now 2.59 Å away).", "That near the valence-band top, and at so high a charge, (+2/0) may not lie in the gap at all, given the error of the correction for the cell's size. That near the conduction-band bottom, and at so high a charge, (−1/−2) may not lie in the gap at all, given the error of the correction for the cell's size.", "The remaining notes are on the crystal's structure and ground state.", "The crystal lies 92 meV per atom above another structure of this formula, one from our own calculations in space group P2_1/c too but with its atoms arranged differently.", "At its size, the gap in r²SCAN is typically 20 to 40% too narrow, by our tests, and can be under half the real one."], "on_the_method": {"known_error": "This sort of defect wasn't checked systematically, but donors' levels deeper than 0.1 eV were 0.3 eV from measured ones on average, and anion vacancies' 0.5 eV."}}, "run_times": {"this_property": ["Our DFT code, r²SCAN single point (12 atoms, 48 k-points): 8 s on 4 vCPUs (AMD EPYC).", "Our DFT code, HSE06 single point with band energies (12 atoms, 90 k-points, bands at 5 k-points): 2.1 min on 16 vCPUs (AMD EPYC).", "Our DFT code, r²SCAN single point with band energies (12 atoms, 96 k-points, bands at 4 k-points): 9 s on 4 vCPUs (AMD EPYC).", "Our DFT code, r²SCAN DFPT Γ-point phonons, permittivity and Born charges with their ground state (12 atoms, 150 k-points, further k-points of its own for the field's response): 54 s on 16 vCPUs (AMD EPYC).", "pydefect, finite-size charge corrections, 22 runs: 2 to 3 s each on 4 vCPUs (Intel Xeon), summing to 48 s.", "Its runs, timed or not, include those on the perfect crystal, and the semilocal search for the defect's structures."]}}